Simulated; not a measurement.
{"formula": "MgIr2Si", "space_group": "Fm-3m", "property": "optical response and colour of a metal", "method": {"name": "r²SCAN", "program": "our DFT code", "known_error": "In our tests on 21 metals, its reflectance near 633 nm missed the measured one by 4 percentage points in the median, but by 19 to 28 in copper, TiN and AuAl₂, and in an earlier test by 38 in VN."}, "notes": ["The spectrum is that of independent particles, without local fields or spin–orbit coupling. The free electrons' damping isn't calculated, but taken as 0.1 eV. The transitions between bands are smeared by 0.1 eV, and their lifetimes, which would smooth peaks and dips, are left out.", "A reflectance is a flat surface's at normal incidence, and the colour is that of its mirror reflection in daylight. They and ε are means over polarisations. The film is free-standing and has that mean ε, and the sunlight is AM1.5G. The sphere is far smaller than the wavelength, and a value for a range is a mean over photon energy. The dip is the lowest clear local minimum from 390 to 750 nm, and its place is only rough.", "The lowest plasmon is taken as the first energy at which ε₁ rises through zero with an ε₂ under 2, or under 5 if that zero is sharp. The strongest peak of energy loss can lie far higher. Over 8 eV ε₁ often grazes zero, so the plasmon can be many eV wide, and another zero could have counted. Its energy hasn't been tested against measurement."], "caution": "The crystal's structure or ground state is in some doubt; see the notes after the results.", "values": {"unscreened_plasma_energy_of_free_electrons_eV": 4.04, "lowest_plasmon_eV": 21.25, "interband_onset_eV": null, "reflectance_percent": {"450 nm": 43, "550 nm": 44, "633 nm": 47, "650 nm": 48}, "permittivity_at_633_nm": {"ε1": 3.2, "ε2": 16}, "dip_in_reflectance": {"wavelength_nm": 480, "reflectance_percent": 41}, "interband_ε2": {"0.5 eV": 16, "0.75 eV": 30, "1 eV": 31, "1.25 eV": 24, "1.5 eV": 21, "2 eV": 16, "3 eV": 14, "5 eV": 8.8}, "colour_CIELAB": {"L*": 72, "a*": 2, "b*": 3, "C*": 4}, "sunlight_absorbed_by_an_opaque_piece_percent": 49, "daylight_through_a_10_nm_film_percent": 30, "absorption_of_a_small_sphere_in_water_um2_per_um3": {"400 to 700 nm": 14, "700 to 1350 nm": 5.7}, "mean_interband_ε2_from_800_to_2500_nm": 26}, "structure": {"cell": {"a": 5.978}, "sites": [["Mg", "4a", 0, 0, 0], ["Ir", "8c", 0.25, 0.25, 0.25], ["Si", "4b", 0.5, 0.5, 0.5]], "relaxed_in": "r²SCAN", "starting_structure": "a calculated one from the Open Quantum Materials Database"}, "ground_state": {"method": "r²SCAN", "program": "our DFT code", "energy_above_hull_meV_per_atom": 69, "magnetic_order": "none"}, "repeats": [{"of": "a metal's optical spectrum", "report": ["Where the record gives no value, any figure that this repeat has for it isn't a value either.", "Optical spectrum by independent particles, in VASP with r²SCAN, on the structure that r²SCAN relaxed in our DFT code, without local fields or spin–orbit coupling. It takes from our DFT code what the highest bands add to ε₁. The free electrons' damping isn't calculated, but taken as 0.1 eV. VASP smears the transitions by 0.12 eV, against 0.1 in our DFT code, so more of the lowest ones' absorption can show at 0.5 eV.", "The free electrons' plasma energy is 4.01 eV. The mean ε₁ first rises through zero at 0.62 eV, but with an ε₂ of 29 that is too damped to count as a plasmon. The lowest zero that is sharp, or has little loss, is the plasmon at 21.35 eV.", "The transitions between bands give a mean ε₂ of 16 at 0.5 eV, 32 at 1 eV, 16 at 2 eV, 14 at 3 eV and 8.7 at 5 eV. Up to 8 eV, it has peaks of 33 at 0.9 eV, 14 at 3.9 eV and 13 at 6.4 eV. It is already over 1 at 0.3 eV, the lowest energy that is looked at, so no onset is given. A clear window, in which it stays under 1 just above the plasmon, is looked for only where the plasmon lies under 5 eV.", "At 633 nm (1.96 eV) the mean ε is 3.5 + 16i, which carries no surface plasmon at this wavelength, so that the quality −ε₁/ε₂ counts as 0, and a flat surface reflects 47%, as a mean over polarisations.", "It reflects 43% at 450 nm, 45% at 550 nm and 48% at 650 nm, with a dip to 41% at 492 nm. In daylight that is a lightness L* of 72, with a* = 2 (red is positive and green negative) and b* = 2 (yellow is positive and blue negative), for a chroma of 4.", "An opaque piece absorbs 49% of sunlight (AM1.5G), and a free film 10 nm thick would pass 30% of daylight.", "A sphere of it in water, far smaller than the wavelength, has a cross-section for absorption, in μm² for each μm³, of 14 from 400 to 700 nm and 5.7 from 700 to 1350 nm, as means over photon energy. Between 0.5 and 5 eV its most prominent peak is at 3.40 eV, where it is 33 and ε is 0.34 + 9.4i. By 5 eV it has risen further, to 42. The sphere's plasmon needs ε₁ near −3.5 and a small ε₂.", "From 800 to 2500 nm the transitions between bands give a mean ε₂ of 26. Within that range their ε₂ is 16 at 0.5 eV, 29 at 0.75 eV, 32 at 1 eV, 24 at 1.25 eV and 22 at 1.5 eV.", "These values are from the mean of the spectra on several k-meshes, whose plasma energies are 3.9, 4.1 and 4.1 eV."]}], "notes_on_the_results": {"notes": ["The mean ε₁ first rises through zero at 0.61 eV, but with an ε₂ of 30 that is too damped to count as a plasmon. The lowest zero that is sharp, or has little loss, is the plasmon at 21.25 eV.", "Up to 8 eV, the mean ε₂ of the transitions between bands has local peaks of 32 at 0.9 eV, 14 at 3.9 eV and 13 at 6.4 eV. It is already over 1 at 0.3 eV, the lowest energy that is looked at, so no onset is given. A clear window, in which it stays under 1 just above the plasmon, is looked for only where the plasmon lies under 5 eV.", "Between 0.5 and 5 eV, a small sphere of it in water absorbs with its most prominent peak at 3.41 eV, where its cross-section for each volume is 34 μm² per μm³ and ε is 0.15 + 9.2i. By 5 eV that cross-section has risen further, to 42. The sphere's plasmon needs ε₁ near −3.5 and a small ε₂.", "The remaining notes are on the crystal's structure and ground state.", "Another structure of this formula, one from Alexandria in space group P4/mmm, lies 45 meV per atom below the crystal."]}, "run_times": {"this_property": ["Our DFT code, r²SCAN single point with independent-particle optics (4 atoms, 10×10×10 k-mesh, 53 bands, k·p interpolation between the k-points): 56 s on 4 vCPUs (Intel Xeon)."]}}